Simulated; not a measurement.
{"formula": "KSmSe2", "space_group": "R-3m", "property": "Bader charges", "method": {"name": "r²SCAN+rVV10, with Bader's analysis of the density", "program": "our DFT code", "known_error": "In our tests on ten compounds of lanthanides with 4f in the core, our DFT code's charge on the lanthanide was 0.03 to 0.08 e higher than VASP's, and no other element's differed by more."}, "notes": ["A Bader charge is not an oxidation state: in a salt it's usually smaller, and in an alloy it also counts how the atoms share the space.", "Our own script averages the atoms' charges, and gives any maximum of the density on a bond between two like atoms of a non-metal or metalloid to those atoms.", "The remaining notes are on the crystal's structure and ground state.", "Sm is calculated as trivalent, with its 4f electrons held in the core, so their moment and levels are left out. Its PAW file is pslibrary's, regenerated with an added f projector that was set by agreement with VASP.", "Sm's empty 4f level may really lie below the conduction band, and narrow the gap.", "The gap in r²SCAN+rVV10 is usually too narrow, unless a real 4f level lies inside it."], "values": {"mean_charges_e": {"K": 0.8, "Sm": 1.88, "Se": -1.34}, "mean_basin_volumes_Å3": {"K": 21.3, "Sm": 18.7, "Se": 39.2}}, "structure": {"cell": {"a": 4.254, "c": 22.691}, "sites": [["K", "3a", 0, 0, 0], ["Sm", "3b", 0, 0, 0.5], ["Se", "6c", 0, 0, 0.2373]], "relaxed_in": "r²SCAN+rVV10", "starting_structure": "a calculated one from the Materials Project"}, "ground_state": {"method": "r²SCAN+rVV10", "program": "our DFT code", "energy_above_hull_meV_per_atom": 0, "magnetic_order_without_4f_moments": "none"}, "run_times": {"this_property": ["Our DFT code, r²SCAN+rVV10 single point with Bader charges (4 atoms, 392 k-points): 11 s on 4 vCPUs (AMD EPYC)."]}}